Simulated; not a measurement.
{"formula": "Rb2NbCl5F", "space_group": "I4mm", "property": "effective masses", "method": {"name": "r²SCAN+rVV10 without spin–orbit coupling or phonons, as the bare bands' conductivity masses, averaged over each edge's carriers at 300 K", "program": "The DFT code and BoltzTraP2 26.3.1"}, "notes": ["A carrier's mass is the harmonic mean over directions.", "The distance to the next band is the least at one k-point, among the states within 0.1 eV of the edge.", "The masses are averaged over magnetic domains.", "The moments are held in their order, which a real crystal may have lost at 300 K. Another order, even of nearly the same energy, can halve or double a heavy mass.", "Values are capped at 50 mₑ. A heavier mass is only rough, and the interpolation's noise can make it far too light.", "The remaining notes are on the crystal's structure and ground state.", "Without a U, the gap in r²SCAN+rVV10 of a compound with moments on an open d shell can be several times too narrow.", "r²SCAN+rVV10 can choose the wrong magnetic order, or give one to a crystal that really has none."], "caution": "Some of these results are doubtful; see the notes after them.", "structure": {"cell": {"a": 7.217, "c": 9.234}, "sites": [["Rb", "4b", 0, 0.5, 0], ["Nb", "2a", 0, 0, 0.2509], ["Cl", "2a", 0, 0, 0.9931], ["Cl", "8c", 0.2401, 0.2401, 0.2498], ["F", "2a", 0, 0, 0.4561]], "relaxed_in": "r²SCAN+rVV10", "starting_structure": "a calculated one from the Alexandria database"}, "values": {"electron_mass_mₑ": 3.2, "electron_masses_by_direction_mₑ": {"in the ab plane": 4.0, "along c": 2.3}, "electron_density_of_states_mass_mₑ": 4.0, "effective_density_of_conduction_states_at_300_K_per_cm3": 2e+20, "distance_to_the_next_conduction_band_of_its_spin_eV": 0.03, "hole_mass_mₑ": 48, "hole_masses_by_direction_mₑ": {"in the ab plane": 38, "along c": "over 50"}, "hole_density_of_states_mass_mₑ": 14, "effective_density_of_valence_states_at_300_K_per_cm3": 1.3e+21, "distance_to_the_next_valence_band_of_its_spin_eV": 2.33}, "ground_state": {"method": "r²SCAN+rVV10", "program": "dft", "energy_above_hull_meV_per_atom": 7, "magnetic_order": "antiferromagnetic"}, "notes_on_the_results": {"notes": ["Holes: 38.4 mₑ in the ab plane and 94 along c, with a harmonic mean of 47.8. Their density-of-states mass, with all bands and valleys, is 13.7 mₑ. At the edge's own wavevector, the next band of its spin lies 2.38 eV lower. Among the states within 0.1 eV of the edge, that vertical distance falls to about 2.33 eV.", "The gap of these bands, 0.86 eV, is well under HSE06's, 2.08, so their edges may be other states than the real ones, or have other shapes.", "The magnetic cell is twice as large as the crystal's primitive cell. That folds the bands, so the next band can be the same one, brought from another wavevector."], "on_the_method": {"known_error": "We have no test on magnets or on bands as narrow as its electrons' and holes', whose masses depend strongly on the functional, and whose real carriers often hop as small polarons."}}, "run_times": {"this_property": ["r²SCAN+rVV10 single point with band energies, 6 runs (18 atoms, 96 k-points, spin-polarised): from 11 s (bands at 1 k-point) to 94 s (bands at 320 k-points) on 16 vCPUs (AMD EPYC), summing to 5.3 min.", "BoltzTraP2, band interpolation and Boltzmann transport (18 atoms, 8 bands, 193 irreducible k-points): 4 s on 4 vCPUs (AMD EPYC).", "Together these used 86 vCPU-minutes."]}}